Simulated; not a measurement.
{"formula": "CuAlSnS4", "space_group": "Imma", "property": "Seebeck coefficient against doping and temperature", "of": {"carriers": "electrons"}, "method": {"name": "Boltzmann equation at a constant relaxation time, on r²SCAN's bands with spin–orbit coupling", "program": "The DFT code and BoltzTraP2 26.3.1", "known_error": "In our tests on 18 doped crystals with gaps under 1 eV in r²SCAN, it missed 76 measured coefficients by 24 μV/K in the median, and nine in ten by under 100."}, "notes": ["BoltzTraP2 interpolated the bands from 434 k-points that symmetry leaves distinct, and misses further points near the edges by about 2 meV.", "Each mass is that of one parabolic band with as many electrons and the same conductivity or Seebeck coefficient. Those are of the electrons alone, and count the undoped crystal's own among them.", "The values without an axis are for grains of all orientations side by side.", "While one sign of carrier conducts, the coefficient depends on how the relaxation time changes with energy, and not on its length. The second set of values has scattering in proportion to the density of states, which in doped crystals missed measurements by more, nearly always falling short, and sometimes had the wrong sign.", "The highest power factor is sought among the dopings of 10¹⁷ to 10²¹ per cm³ that give the coefficient the carriers' own sign, and leave the Fermi level within 0.5 eV of the gap.", "Doping only moves the Fermi level in the static crystal's bands, which is crude at 10²¹ per cm³. Phonon drag and polarons are left out, and whether the crystal can be so doped or so heated isn't calculated.", "The remaining notes are on the crystal's structure and ground state.", "r²SCAN puts Cu's and Ag's filled d levels too high, so such a compound's gap is typically 0.6 to 1.1 eV too narrow, and can close."], "caution": "Some of these results are doubtful; see the notes after them.", "values": {"net_doping_per_cm3": [1e+18, 1e+19, 1e+20, 1e+21], "seebeck_coefficient_microvolt_per_K": {"300 K": [-522, -325, -139, -31], "600 K": [-595, -404, -210, -60], "900 K": [-286, -424, -254, -87]}, "seebeck_coefficient_with_scattering_by_density_of_states_microvolt_per_K": {"300 K": [-465, -277, -115, -16], "600 K": [-562, -366, -178, -34], "900 K": [-491, -406, -218, -51]}, "seebeck_coefficient_by_axis_microvolt_per_K": {"a": {"300 K": [-520, -324, -138, -31], "600 K": [-594, -402, -209, -60], "900 K": [-275, -422, -254, -87]}, "b": {"300 K": [-540, -342, -150, -32], "600 K": [-609, -417, -221, -62], "900 K": [-298, -434, -264, -89]}, "c": {"300 K": [-513, -317, -133, -29], "600 K": [-587, -395, -202, -59], "900 K": [-287, -417, -248, -86]}}, "conductivity_over_relaxation_time_1e18_per_ohm_m_s": {"300 K": [0.037, 0.37, 3.9, 40], "600 K": [0.039, 0.39, 4.0, 40], "900 K": [0.14, 0.42, 4.0, 39]}, "conductivity_over_relaxation_time_by_axis_1e18_per_ohm_m_s": {"a": {"300 K": [0.038, 0.38, 3.9, 40], "600 K": [0.039, 0.39, 3.9, 39], "900 K": [0.14, 0.42, 3.9, 38]}, "b": {"300 K": [0.028, 0.28, 3.2, 39], "600 K": [0.033, 0.33, 3.4, 39], "900 K": [0.12, 0.37, 3.6, 38]}, "c": {"300 K": [0.047, 0.47, 4.6, 42], "600 K": [0.046, 0.45, 4.5, 41], "900 K": [0.15, 0.47, 4.4, 41]}}, "undoped_seebeck_coefficient_microvolt_per_K": {"600 K": -182, "900 K": -192}, "undoped_seebeck_coefficient_with_scattering_by_density_of_states_microvolt_per_K": {"600 K": -698, "900 K": -492}, "undoped_seebeck_coefficient_by_axis_microvolt_per_K": {"a": {"600 K": -150, "900 K": -178}, "b": {"600 K": -213, "900 K": -203}, "c": {"600 K": -189, "900 K": -196}}, "undoped_conductivity_over_relaxation_time_1e18_per_ohm_m_s": {"600 K": 0.0046, "900 K": 0.12}, "undoped_conductivity_over_relaxation_time_by_axis_1e18_per_ohm_m_s": {"a": {"600 K": 0.0047, "900 K": 0.12}, "b": {"600 K": 0.0037, "900 K": 0.11}, "c": {"600 K": 0.0053, "900 K": 0.13}}, "undoped_carriers_of_each_sign_per_cm3": {"600 K": 7.6e+16, "900 K": 2.2e+18}, "fermi_level_above_the_conduction_band_bottom_eV": {"300 K": [-0.08, -0.02, 0.06, 0.34], "600 K": [-0.23, -0.11, 0.03, 0.33], "900 K": [-0.31, -0.2, -0.01, 0.32]}, "conductivity_mass_in_electron_masses": {"300 K": [0.75, 0.75, 0.73, 0.7], "600 K": [0.72, 0.72, 0.71, 0.71], "900 K": [0.71, 0.71, 0.71, 0.72]}, "seebeck_mass_in_electron_masses": {"300 K": [1.2, 1.2, 1.2, 1.0], "600 K": [1.2, 1.2, 1.1, 1.0], "900 K": [1.1, 1.1, 1.1, 1.0]}, "highest_power_factor_over_relaxation_time_1e10_W_per_m_K2_s": {"300 K": 7.5, "600 K": 20, "900 K": 34}, "doping_at_that_power_factor_per_cm3": {"300 K": 1e+20, "600 K": 3e+20, "900 K": 4e+20}, "seebeck_coefficient_at_that_power_factor_microvolt_per_K": {"300 K": -142, "600 K": -139, "900 K": -143}, "gap_of_these_bands_eV": 0.85}, "structure": {"cell": {"a": 7.151, "b": 7.288, "c": 10.189}, "sites": [["Cu", "4e", 0, 0.25, 0.6333], ["Al", "4c", 0.25, 0.25, 0.25], ["Sn", "4a", 0, 0, 0], ["S", "8h", 0, 0.0212, 0.2492], ["S", "8i", 0.2493, 0.25, 0.4903]], "relaxed_in": "r²SCAN", "starting_structure": "a calculated one from the Materials Project"}, "ground_state": {"method": "r²SCAN", "program": "dft", "energy_above_hull_meV_per_atom": 0, "magnetic_order": "none"}, "notes_on_the_results": {"notes": ["The undoped crystal's own electrons and holes change the coefficient by 10 μV/K or more up to 10¹⁹ per cm³ at 900 K, and the second set's often at heavier doping and lower temperature too. Those values hang on the gap, and on giving electrons and holes the same relaxation time. r²SCAN usually makes a gap too narrow. HSE06 gives these bands a gap of 1.46 eV.", "The bands have a gap of 0.85 eV, against a gap of 0.86 eV without spin–orbit coupling.", "Within 0.3 eV of their bottom, the conduction bands have minima at Γ (one valley) and at Γ (one valley, 0.01 eV higher).", "The undoped values hang on the gap, and the coefficient above all on the assumption that electrons and holes have the same relaxation time. At 600 K they hold only for a perfect crystal, since a real one's defects can outnumber so few carriers. At 300 K the gap is too wide for the sums to give them."]}, "run_times": {"this_property": ["r²SCAN+SOC single point with band energies, 3 runs (14 atoms, 4×4×4 k-mesh): from 16 s (bands at 30 k-points) to 61 s (bands at 261 k-points) on 16 vCPUs (AMD EPYC), summing to 2.2 min.", "BoltzTraP2, band interpolation and Boltzmann transport (14 atoms, 11 bands, 434 irreducible k-points): 4 s on 4 vCPUs (AMD EPYC).", "BoltzTraP2, band interpolation and search for valleys (14 atoms, 11 bands, 434 irreducible k-points): 3 s on 4 vCPUs (AMD EPYC).", "Together these used 36 vCPU-minutes."]}}